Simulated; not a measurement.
{"property": "adsorption energy", "adsorbate": "SiMe2Cl2", "adsorbate_name": "dichlorodimethylsilane", "adsorbate_formula": "C2H6Cl2Si", "surface": "bare TiN(100)", "series": ["Adsorption of the methylchlorosilanes on bare TiN(100), changing the number of Cl", "Adsorption of SiMe2Cl2 on the metals, nitrides and oxides that meet in selective deposition, changing the surface"], "definition": "The energy of the slab with one adsorbate, less those of the relaxed clean slab and the free adsorbate, so that a negative one means binding. It has no zero-point, thermal or spin–orbit term.", "method": "Plane-wave PAW DFT, with a dipole correction and Gaussian smearing of 0.2 eV, extrapolated to none. r²SCAN+rVV10 relaxed the slabs at a cutoff of 570 eV with a shifted 2×2 mesh, and their energies are single points with a Γ-centred 3×3 mesh. rev-vdW-DF2 and vdW-DF2 each relaxed the lowest structure and its references again, with no search of its own (so a looser form may be lower in it) and with the slab scaled to its own lattice, at 510 eV (570 for vdW-DF2). The free adsorbate is in a box, at Γ with 0.01 eV of smearing, relaxed from a conformer that the learned potential OrbMol chose. The DFT code's cutoffs are the middle of a smooth edge, and its single points have its search for lower electronic states. The slab's runs have no spin.", "slab": "The slab was cut from the bulk crystal, with 4 atomic layers. The lowest 2 are held at the bulk's places. Its cell has 52 Ti and 52 N, and one adsorbate on one side, which is 0.86 per nm².", "search": "The learned potential PET-MAD with D3 and another learned potential proposed poses from 240 starts and 48 further moves. DFT took a few steps in 13 trials, and went on to relax 5. The search was for the whole molecule, and didn't look for its reactions, whose products may lie much lower. Starts were put in contact, so a barrier may lie between the gas and a structure here.", "known_errors": "Against 5 measured energies of small molecules on RuO₂, IrO₂ and TiN, r²SCAN+rVV10 failed our check. It missed them by 0.47 eV on average (41% of their mean), mostly binding too strongly. The other methods' errors in the energies were 31% in rev-vdW-DF2, 17% in vdW-DF2 and 36% in RPBE. None of those adsorbates had Cl or Si. Against the RPA on its own structures, on Cu, Ru, Mo and TiN, r²SCAN+rVV10 bound molecules more strongly by 0.42 eV on average (44%, in 38 cases), and atoms and radicals by 0.45 eV (12%, in 17). rev-vdW-DF2 did so by 21% and 13%. In 70 random cases, two searches that were at least as thorough as this one differed by over 0.05 eV in five (by up to 1.2 eV, or about 50%), and in a sixth only one of them found a minimum with the molecule whole. So a lower structure is missed in a few per cent or more. In 25 cases, 1.3 to 2 times the area moved the energy by 0.02 eV on average (1%), and 0.19 at most. On ten metallic faces two more held layers moved CO's and O's energies by 0.06 eV on average (2%), and by 0.13 at most. ", "doubts": ["Some of these results are doubtful; see the notes after them."], "adsorption_energy_eV": {"r²SCAN+rVV10": -1.6, "rev-vdW-DF2": -1.32, "vdW-DF2": null}, "why_null": {"vdW-DF2": "It didn't keep this form in that functional. It is split into C2H6ClSi (bonded to the surface's N and Ti) and Cl (bonded to the surface's Ti). Within the adsorbate 1 Si–Cl bond opened. Within the slab 1 Ti–N bond opened."}, "agreement": "The 2 functionals agree on the sign. They span 0.28 eV, or 18% of r²SCAN+rVV10's value.", "lower_product_from_another_start": {"about": "So in r²SCAN+rVV10 the whole adsorbate is at best metastable. The barrier to this wasn't calculated and may be high, and other products may lie lower.", "binding": "It is split into C2H6ClSi (bonded to the surface's Ti) and Cl (bonded to the surface's Ti). Within the adsorbate 1 Si–Cl bond opened.", "energy_from_the_same_zero_eV": {"r²SCAN+rVV10": -1.78, "rev-vdW-DF2": -1.46, "vdW-DF2": -1.59}}, "in_r²SCAN+rVV10": {"geometry": {"about": "A bond here is a distance within 0.4 Å of the sum of two covalent radii, or 0.3 Å with H.", "binding": "2 of its Cl are each bonded to 1 Ti of the surface; its Si is bonded to 1 N of the surface.", "bonds_to_the_surface": {"adsorbate Cl (which had bonds to 1 Si) to surface Ti (which had 5 N among its neighbours)": {"ang": [2.51, 2.51], "bond_index_ICOBI": [0.35, 0.34]}, "adsorbate Si (which had bonds to 2 C and 2 Cl) to surface N (which had bonds to 5 Ti)": {"ang": [1.75], "bond_index_ICOBI": [0.88]}}, "height_of_its_lowest_Si_over_the_outermost_N_and_Ti_ang": 2.12, "its_most_changed_bonds_free_and_adsorbed_ang": {"Si–Cl": [[2.059, 2.43], [2.058, 2.421]], "Si–C": [[1.847, 1.881], [1.848, 1.881]]}, "largest_move_in_the_slab_but_for_H_ang": {"N": 0.3}, "shortest_distance_to_its_periodic_images_ang": 6.0}, "parts_of_the_energy_eV": {"straining_the_slab": 0.82, "straining_the_adsorbate": 3.91, "between_its_periodic_images_without_the_slab": 0.01, "joining_the_two_in_those_shapes": -6.34}, "rVV10's_term_within_the_whole_eV": -0.62, "bader_charges_e": {"net_on_the_adsorbate's_atoms": -0.02, "at_its_closest_bonds_before_and_after": {"adsorbate Cl (which had bonds to 1 Si)": [-0.79, -0.75], "surface Ti (which had 5 N among its neighbours)": [1.84, 1.87], "adsorbate Si (which had bonds to 2 C and 2 Cl)": [2.97, 2.9], "surface N (which had bonds to 5 Ti)": [-1.78, -2.13]}}, "dipole_of_the_free_adsorbate_debye": 2.35, "work_function_clean_and_covered_eV": [2.78, 3.32], "d_band_centre_of_the_clean_site_from_the_fermi_level_eV": {"Ti": 0.83}, "other_relaxed_structures": [{"binding": "2 of its Cl are each bonded to 1 Ti of the surface.", "closest_bonds": ["adsorbate Cl (which had bonds to 1 Si) to surface Ti (which had 5 N among its neighbours), 2.87 Å", "adsorbate Cl (which had bonds to 1 Si) to surface Ti (which had 5 N among its neighbours), 2.87 Å"], "energy_from_the_same_zero_eV": -0.77}], "structure": {"about": "In Å, from the slab's nearest atom, with z along the outward normal.", "cell_ang": [[10.77, 0.0, 0.0], [0.0, 10.77, 0.0], [0.0, 0.0, 27.0]], "adsorbate": ["Si 0.00 0.00 1.75", "C -1.69 -0.34 2.49", "H -2.05 -1.34 2.24", "H -1.60 -0.30 3.58", "H -2.42 0.43 2.22", "C 1.70 0.34 2.49", "H 1.61 0.33 3.58", "H 2.07 1.33 2.22", "H 2.42 -0.44 2.23", "Cl -0.47 2.34 2.15", "Cl 0.47 -2.35 2.15"], "nearest_atoms_of_the_slab": ["N 0.00 0.00 0.00", "Ti 0.43 -2.20 -0.36", "Ti -0.43 2.20 -0.36", "Ti -2.17 -0.42 -0.42", "Ti 2.17 0.42 -0.42", "N -2.51 1.66 -0.33", "N 1.67 2.50 -0.34", "N 2.50 -1.66 -0.33", "N -1.67 -2.50 -0.34", "N 0.84 -4.17 -0.35", "N -0.84 4.17 -0.35", "N 4.15 0.83 -0.29", "N -4.15 -0.83 -0.29", "Ti 3.73 2.92 -0.46", "Ti -4.58 1.25 -0.46", "Ti 4.58 -1.25 -0.46", "Ti -3.73 -2.92 -0.46", "Ti 2.92 -3.73 -0.46", "Ti -2.92 3.73 -0.46", "Ti -1.26 -4.58 -0.46", "Ti 1.25 4.58 -0.46"]}}, "as_the_other_functionals_relaxed_it": {"rev-vdW-DF2": {"lattice_longer_by_percent": 0.1, "bond_from_its_Cl_to_Ti_ang": 2.51}}, "orbital_levels_from_the_vacuum_eV": {"about": "An empty level within 1.2 eV of the vacuum is left out.", "r²SCAN+rVV10": {"free_adsorbate": {"highest_filled": -7.6}}}, "notes_on_the_results": {"doubts": ["It counts as whole, but has 1 Si–Cl bond stretched by over 18%, and so has gone part of the way to a reaction."]}, "runs_below": "They are those on the slab with its adsorbate, and any that ran out of memory. The references' had like inputs, and are left out with their warnings. The first steps were stopped after six on purpose, which the DFT code can call a failure.", "run_times": ["relaxations with a learned potential, and not DFT (115 atoms): 29 s on one shared H100.", "search for poses with the learned potential PET-MAD-S 1.6.0 and D3 (115 atoms): 811 s on 16 vCPUs (AMD EPYC).", "r²SCAN+rVV10 first steps from several poses in the DFT code, 4 runs (115 atoms): 555 to 1,503 s each on 8 vCPUs (AMD EPYC).", "r²SCAN+rVV10 relaxation (115 atoms): 848 s on 8 vCPUs (AMD EPYC).", "r²SCAN+rVV10 single point, 3 runs (115 atoms): 210 to 401 s each on 16 vCPUs (AMD EPYC).", "run in the DFT code that needed more memory: 362 s on 8 vCPUs (AMD EPYC).", "rev-vdW-DF2 relaxation, 2 runs (115 atoms): 301 to 848 s each on 8 vCPUs (Intel Xeon).", "rev-vdW-DF2 single point, 2 runs (115 atoms): 95 to 267 s each on 16 vCPUs (AMD EPYC, Intel Xeon).", "vdW-DF2 relaxation, 2 runs (115 atoms): 393 to 471 s each on 8 vCPUs (AMD EPYC, Intel Xeon).", "vdW-DF2 single point, 2 runs (115 atoms): 76 to 116 s each on 16 vCPUs (AMD EPYC, Intel Xeon)."]}